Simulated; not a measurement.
{"formula": "Tl3La2TbS6", "space_group": "C2/m", "property": "effective masses", "method": {"name": "r²SCAN+rVV10 without spin–orbit coupling or phonons, as the bare bands' conductivity masses, averaged over each edge's carriers at 300 K", "program": "Our DFT code and BoltzTraP2 26.3.1", "known_error": "We have no test with 4f electrons in the core, and in our tests against HSE06 with spin–orbit coupling, r²SCAN's mean masses were 8% off for the electrons of 12 semiconductors and 13% off for the holes of nine, which were mostly too light."}, "notes": ["A carrier's mass is the harmonic mean over directions.", "The distance to the next band is the least at one k-point, among the states within 0.1 eV of the edge.", "Spin–orbit coupling on its heavy atoms can change the masses markedly.", "Real 4f levels, which are left out, can lie within the gap, and then take the place of a band edge.", "Coordinates of k are in the reciprocal axes of the conventional cell.", "The remaining notes are on the crystal's structure and ground state.", "Tb is calculated as trivalent, with its 4f electrons held in the core, so their moment and levels are left out. Its PAW file is pslibrary's, regenerated with an added f projector that was set by agreement with VASP.", "The gap in r²SCAN+rVV10 is usually too narrow, but the 4f levels that are left out, above all Pr's and Tb's, can really lie inside a wide gap, and make the real one narrower still.", "The ground state's values with spin–orbit coupling are our DFT code's without it, plus the changes that VASP finds in r²SCAN, since our DFT code can't add it with our PAW files that hold 4f electrons in the core."], "structure": {"cell": {"a": 7.228, "b": 12.51, "c": 7.772, "beta": 108.01}, "sites": [["Tl", "2a", 0, 0, 0], ["Tl", "4g", 0, 0.3326, 0], ["La", "4h", 0, 0.1666, 0.5], ["Tb", "2d", 0, 0.5, 0.5], ["S", "4i", 0.2486, 0, 0.7083], ["S", "8j", 0.2288, 0.3396, 0.7046]], "relaxed_in": "r²SCAN+rVV10", "starting_structure": "a calculated one from the Alexandria database"}, "values": {"electron_mass_mₑ": 1.2, "electron_masses_by_direction_mₑ": {"at 6° from the normal to the bc plane": 0.75, "along b": 1.3, "at 6° from c": 2.0}, "electron_density_of_states_mass_mₑ": 1.9, "effective_density_of_conduction_states_at_300_K_per_cm3": 6.4e+19, "conduction_bottom_at": "near k = (0.64, 0, −0.57)", "distance_to_the_next_conduction_band_eV": 0.13, "hole_mass_mₑ": 0.42, "hole_masses_by_direction_mₑ": {"normal to the ab plane": 0.26, "along a": 0.6, "along b": 0.6}, "hole_density_of_states_mass_mₑ": 0.44, "effective_density_of_valence_states_at_300_K_per_cm3": 7.2e+18, "valence_top_at": "zone-boundary point k = (0, 0, 0.5)", "distance_to_the_next_valence_band_eV": 1.04}, "ground_state": {"method": "r²SCAN+rVV10", "program": "our DFT code", "energy_above_hull_meV_per_atom": 13, "magnetic_order_without_4f_moments": "none"}, "run_times": {"this_property": ["Our DFT code, r²SCAN+rVV10 single point with band energies, 6 runs (12 atoms, 30 k-points): from 5 s (bands at 55 k-points) to 29 s (bands at 276 k-points) on 16 vCPUs, summing to 90 s.", "Our DFT code, r²SCAN+rVV10 single point with band energies (12 atoms, 30 k-points, bands at 1 k-point): 5 s on 4 vCPUs (AMD EPYC).", "BoltzTraP2, band interpolation and Boltzmann transport (12 atoms, 5 bands, 688 irreducible k-points): 24 s on 4 vCPUs (Intel Xeon).", "Together these used 26 vCPU-minutes."]}}